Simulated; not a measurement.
{"formula": "Ti2InC", "space_group": "P6_3/mmc", "property": "relaxed structure and ground state", "method": {"name": "r²SCAN0", "program": "dft", "in_general": "The crystal is relaxed with density functional theory in a plane-wave PAW code, using r²SCAN0, a hybrid of r²SCAN with a quarter of exact exchange, with spin. DFT starts from a learned potential's guess (PET-MAD or PET-OMat) where that lies near the starting structure, and from the starting structure too where the guess goes far. A few collinear magnetic orders are tried wherever a moment survives, and the relaxation keeps the starting symmetry unless such an order lowers it. All this is at 0 K, for perfectly ordered crystals, without zero-point energy, spin–orbit coupling, a Hubbard U or long-range dispersion forces. Here r²SCAN relaxes each crystal first and searches its magnetic orders. r²SCAN0 then relaxes it again on a coarser k-mesh, and its energy is corrected to the usual mesh by the change that r²SCAN shows between the two. In HSE06, where we tested it, that leaves an error of about 2 meV per atom in an insulator, and up to 20 in a metal. Where both functionals give a crystal no moments and a gap of over 0.15 eV, and r²SCAN shows that the coarser mesh displaces its structure, that is corrected in the same way."}, "notes": ["r²SCAN0 began from r²SCAN's result, and ran on a coarser k-mesh. Its energy is corrected to the usual mesh by the change that r²SCAN shows between the two, which in a metal leaves it uncertain by 5 to 20 meV per atom."], "structure": {"cell": {"a": 3.108, "c": 14.075}, "sites": [["Ti", "4f", "1/3", "2/3", 0.5783], ["In", "2c", "1/3", "2/3", 0.25], ["C", "2a", 0, 0, 0]], "relaxed_in": "r²SCAN0", "starting_structure": "a calculated one from the Materials Project", "before_relaxation": {"space_group": "P6_3/mmc", "cell": {"a": 3.136, "c": 14.131}, "sites": [["Ti", "4f", "1/3", "2/3", 0.5788], ["In", "2c", "1/3", "2/3", 0.25], ["C", "2a", 0, 0, 0]]}}, "values": {"volume_Å3_per_atom": 14.72, "density_g_per_cm3": 6.28, "formation_energy_eV_per_atom": -0.831, "band_gap_eV": 0.0, "magnetic_order": "none"}, "notes_on_the_results": {"notes": ["Relaxed Ti₂InC: space group P6_3/mmc, 8 atoms in the primitive cell, 14.72 Å³ per atom, 6.28 g/cm³", "Neighbours: Ti has 3 C at 2.11 Å, 9 Ti (3 at 2.84 and 6 at 3.11 Å) and 3 In at 3.01 Å. In has 6 Ti at 3.01 Å and 6 In at 3.11 Å [anticuboctahedron]. C has 6 Ti at 2.11 Å [CTi₆ octahedron, angles 85 to 95°].", "Formation energy: −0.831 eV per atom, from ω-Ti (space group P6/mmm, ferrimagnetic in the lowest state that our search found in r²SCAN0, unlike the real metal; r²SCAN0 puts this form 99 meV per atom lower than hcp Ti), tetragonal In (space group I4/mmm) and graphite (space group P6_3/mmc).", "Magnetism: no moments. No lower state with moments came from a search in r²SCAN, or from a start with high spins in r²SCAN0.", "r²SCAN had relaxed the crystal to 15.01 Å³ per atom.", "Band gap (r²SCAN0): none, so it is a metal."]}, "run_times": {"this_calculation": ["r²SCAN single point, 7 runs (8 atoms): from 6 s (128 k-points, spin-polarised) to 12 s (1,024 k-points) on 4 vCPUs, summing to 57 s.", "r²SCAN relaxation (8 atoms, 432 k-points, 5 steps): 9 s on 4 vCPUs (AMD EPYC).", "r²SCAN0 single point, 3 runs (8 atoms, 128 k-points): from 28 s to 77 s (spin-polarised) on 16 vCPUs (AMD EPYC), summing to 2.6 min.", "r²SCAN0 relaxation (8 atoms, 128 k-points, 6 steps): 97 s on 16 vCPUs (AMD EPYC).", "Together these used 72 vCPU-minutes."]}}